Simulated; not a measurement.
{"material": "amorphous Si₀.₈La₀.₂O₁.₁₆N₀.₅ on GaN", "family": "amorphous insulators on GaN and silicon carbide", "design": {"channel": "GaN", "host": "Si", "guest": "La", "share": 0.2, "nitrogen": 0.3}, "what": "one periodic stack of amorphous Si₀.₈La₀.₂O₁.₁₆N₀.₅ and GaN(0001), with two interfaces", "formula": "Ga120La9H18N145O57Si36", "method": "Quenched from the melt with the learned potential PET-MAD, and partly relaxed in r²SCAN with the channel's inner planes held. The barriers use this stack's line-up, HSE06 edges for the channel, and dielectric-dependent PBE0 edges for the vibrating glass. The channel is two mirrored halves, whose backs are capped with hydrogen and face each other across a gap.", "check_against_measurements": {"summary": "Barriers for holes were compared with 18 photoemission values from three groups, mostly of simple oxides on GaN. A change of insulator within one group's values was 0.63 eV off, against 1.03 eV for predicting no change, but among the metal oxides alone it was hardly better than predicting no change. Barriers for electrons failed the same check (1.6 eV off, no better than no change), and oxynitrides, the interface's own dipole and the other properties are unchecked.", "properties": {"barrier for holes": {"bar": "missed, with an error in a change of 0.63 eV, where 0.5 was allowed and predicting no change gives 1.03", "least_change_taken_as_resolved": "0.65 eV"}}, "failed": {"barrier for electrons": "an error in a change of 1.63 eV, against a bar of 0.50 and 1.60 for predicting no change"}}, "known_limit": "Against 12 measured cases on GaN and SiC, ten of this method's conduction edges were within about 0.8 eV, as often high as low. MgO's was about 3 eV too low, and that of an oxide of Al and Ti 1.5 eV too high. So a change in the barrier for electrons between insulators was no better than predicting none.", "caveats": ["By our own rule, a cell is partly crystallised if its cations' strongest Bragg peak is over half a perfect crystal's. Glassy ones have 0.15 to 0.4 of it, and some lie between.", "The hybrid's gaps of these glasses can miss those of real films by about 2 eV either way. Silica's is 9.9 eV against a measured 8.9 (Afanas'ev and Stesmans, 2000), and MgO's barriers on GaN are 2.3 eV for holes and 0.1 for electrons, against a measured 1.2 and 2.8 (Supardan and colleagues, 2019)."], "against_photoemission": "This very pair wasn't compared. In the check's SiO₂ on GaN, the barrier for holes is within 0.1 eV of the median of 2 series of measurements (whose values span 1.2 eV). Nitrogen moves the valence edge, and this design may miss by another amount.", "quench_ps": 13.8, "partly_crystallised": false, "strongest_bragg_peak_of_the_cations": 0.208, "barriers_ev": {"electrons": 2.684, "holes": 0.236}, "r2scan_gap_at_one_k_point_ev": 1.56, "largest_force_left_ev_angstrom": 0.11, "structure_from_learned_potential": {"lattice_angstrom": [[9.567, 5.524, 0.0], [-9.567, 5.524, 0.0], [0.0, 0.0, 45.833]], "sites_fractional": [["Ga", 0.0014, 0.4941, 0.6146], ["Ga", 0.1741, 0.833, 0.6089], ["Ga", 0.0072, 0.0006, 0.6119], ["Ga", 0.1774, 0.3429, 0.6096], ["Ga", 0.3338, 0.6654, 0.6135], ["Ga", 0.3408, 0.1677, 0.6116], ["Ga", 0.51, 0.5112, 0.611], ["Ga", 0.6689, 0.8368, 0.6117], ["Ga", 0.5009, 0.9999, 0.611], ["Ga", 0.6677, 0.3356, 0.6107], ["Ga", 0.8455, 0.673, 0.6126], ["Ga", 0.8324, 0.1651, 0.6122], ["N", 0.1653, 0.6581, 0.5982], ["N", 0.3375, 0.0037, 0.5961], ["N", 0.1727, 0.1699, 0.5996], ["N", 0.3468, 0.5093, 0.5962], ["N", 0.5023, 0.8346, 0.5971], ["N", 0.5052, 0.341, 0.5985], ["N", 0.6794, 0.6742, 0.5982], ["N", 0.8396, 0.0024, 0.5998], ["N", 0.6682, 0.1691, 0.5982], ["N", 0.8372, 0.5007, 0.5995], ["N", 0.0074, 0.838, 0.5969], ["N", 0.9998, 0.3284, 0.5979], ["Ga", 0.1666, 0.6643, 0.5556], ["Ga", 0.3341, 0.0006, 0.5545], ["Ga", 0.1675, 0.1669, 0.5557], ["Ga", 0.3357, 0.5025, 0.5546], ["Ga", 0.4996, 0.8329, 0.5553], ["Ga", 0.5007, 0.3347, 0.5553], ["Ga", 0.6687, 0.6679, 0.5555], ["Ga", 0.834, 0.0004, 0.5558], ["Ga", 0.6665, 0.1665, 0.5553], ["Ga", 0.8348, 0.5006, 0.556], ["Ga", 0.0006, 0.8337, 0.5549], ["Ga", 0.9994, 0.333, 0.5555], ["N", 0.0, 0.5, 0.5415], ["N", 0.1667, 0.8333, 0.5415], ["N", 0.0, 0.0, 0.5415], ["N", 0.1667, 0.3333, 0.5415], ["N", 0.3333, 0.6667, 0.5415], ["N", 0.3333, 0.1667, 0.5415], ["N", 0.5, 0.5, 0.5415], ["N", 0.6667, 0.8333, 0.5415], ["N", 0.5, 0.0, 0.5415], ["N", 0.6667, 0.3333, 0.5415], ["N", 0.8333, 0.6667, 0.5415], ["N", 0.8333, 0.1667, 0.5415], ["Ga", 0.0, 0.5, 0.4988], ["Ga", 0.1667, 0.8333, 0.4988], ["Ga", 0.0, 0.0, 0.4988], ["Ga", 0.1667, 0.3333, 0.4988], ["Ga", 0.3333, 0.6667, 0.4988], ["Ga", 0.3333, 0.1667, 0.4988], ["Ga", 0.5, 0.5, 0.4988], ["Ga", 0.6667, 0.8333, 0.4988], ["Ga", 0.5, 0.0, 0.4988], ["Ga", 0.6667, 0.3333, 0.4988], ["Ga", 0.8333, 0.6667, 0.4988], ["Ga", 0.8333, 0.1667, 0.4988], ["N", 0.1667, 0.6667, 0.4849], ["N", 0.3333, 1.0, 0.4849], ["N", 0.1667, 0.1667, 0.4849], ["N", 0.3333, 0.5, 0.4849], ["N", 0.5, 0.8333, 0.4849], ["N", 0.5, 0.3333, 0.4849], ["N", 0.6667, 0.6667, 0.4849], ["N", 0.8333, 1.0, 0.4849], ["N", 0.6667, 0.1667, 0.4849], ["N", 0.8333, 0.5, 0.4849], ["N", 0.0, 0.8333, 0.4849], ["N", 1.0, 0.3333, 0.4849], ["Ga", 0.1667, 0.6667, 0.4422], ["Ga", 0.3333, 1.0, 0.4422], ["Ga", 0.1667, 0.1667, 0.4422], ["Ga", 0.3333, 0.5, 0.4422], ["Ga", 0.5, 0.8333, 0.4422], ["Ga", 0.5, 0.3333, 0.4422], ["Ga", 0.6667, 0.6667, 0.4422], ["Ga", 0.8333, 1.0, 0.4422], ["Ga", 0.6667, 0.1667, 0.4422], ["Ga", 0.8333, 0.5, 0.4422], ["Ga", 0.0, 0.8333, 0.4422], ["Ga", 1.0, 0.3333, 0.4422], ["N", 0.0, 0.5, 0.4282], ["N", 0.1667, 0.8333, 0.4282], ["N", 0.0, 0.0, 0.4282], ["N", 0.1667, 0.3333, 0.4282], ["N", 0.3333, 0.6667, 0.4282], ["N", 0.3333, 0.1667, 0.4282], ["N", 0.5, 0.5, 0.4282], ["N", 0.6667, 0.8333, 0.4282], ["N", 0.5, 0.0, 0.4282], ["N", 0.6667, 0.3333, 0.4282], ["N", 0.8333, 0.6667, 0.4282], ["N", 0.8333, 0.1667, 0.4282], ["Ga", 0.0, 0.5, 0.3855], ["Ga", 0.1667, 0.8333, 0.3855], ["Ga", 0.0, 0.0, 0.3855], ["Ga", 0.1667, 0.3333, 0.3855], ["Ga", 0.3333, 0.6667, 0.3855], ["Ga", 0.3333, 0.1667, 0.3855], ["Ga", 0.5, 0.5, 0.3855], ["Ga", 0.6667, 0.8333, 0.3855], ["Ga", 0.5, 0.0, 0.3855], ["Ga", 0.6667, 0.3333, 0.3855], ["Ga", 0.8333, 0.6667, 0.3855], ["Ga", 0.8333, 0.1667, 0.3855], ["N", 0.1667, 0.6667, 0.3715], ["N", 0.3333, 1.0, 0.3715], ["N", 0.1667, 0.1667, 0.3715], ["N", 0.3333, 0.5, 0.3715], ["N", 0.5, 0.8333, 0.3715], ["N", 0.5, 0.3333, 0.3715], ["N", 0.6667, 0.6667, 0.3715], ["N", 0.8333, 1.0, 0.3715], ["N", 0.6667, 0.1667, 0.3715], ["N", 0.8333, 0.5, 0.3715], ["N", 0.0, 0.8333, 0.3715], ["N", 1.0, 0.3333, 0.3715], ["H", 0.3333, 1.0, 0.3493], ["H", 0.1667, 0.1667, 0.3493], ["H", 0.3333, 0.5, 0.3493], ["H", 0.5, 0.8333, 0.3493], ["H", 0.6667, 0.6667, 0.3493], ["H", 0.6667, 0.1667, 0.3493], ["H", 0.8333, 0.5, 0.3493], ["H", 0.0, 0.8333, 0.3493], ["H", 1.0, 0.3333, 0.3493], ["Ga", 0.0018, 0.4975, 0.9999], ["Ga", 0.1613, 0.8312, 0.0011], ["Ga", 0.9988, 0.996, 0.0018], ["Ga", 0.1608, 0.322, 0.0009], ["Ga", 0.3297, 0.6656, 0.9961], ["Ga", 0.3331, 0.1629, 0.0007], ["Ga", 0.4994, 0.4905, 0.9979], ["Ga", 0.6662, 0.8244, 0.0017], ["Ga", 0.4921, 0.9935, 0.0038], ["Ga", 0.6727, 0.3345, 0.0006], ["Ga", 0.8358, 0.6668, 0.0014], ["Ga", 0.8247, 0.1513, 0.9988], ["N", 0.1678, 0.665, 0.0136], ["N", 0.3289, 0.997, 0.0162], ["N", 0.1675, 0.1612, 0.0153], ["N", 0.3316, 0.4969, 0.0104], ["N", 0.497, 0.8263, 0.0132], ["N", 0.5021, 0.3294, 0.0138], ["N", 0.6621, 0.6559, 0.0138], ["N", 0.8298, 0.9942, 0.0149], ["N", 0.6638, 0.1615, 0.013], ["N", 0.8372, 0.4997, 0.0152], ["N", 0.9974, 0.8301, 0.0165], ["N", 0.9921, 0.324, 0.0127], ["Ga", 0.1673, 0.6668, 0.0563], ["Ga", 0.332, 0.9999, 0.0578], ["Ga", 0.167, 0.1654, 0.0573], ["Ga", 0.3338, 0.5004, 0.0554], ["Ga", 0.4989, 0.8312, 0.0565], ["Ga", 0.5005, 0.3332, 0.0565], ["Ga", 0.6663, 0.6646, 0.0567], ["Ga", 0.8333, 0.9999, 0.0571], ["Ga", 0.6671, 0.1668, 0.0566], ["Ga", 0.8345, 0.5006, 0.0571], ["Ga", 0.0, 0.833, 0.0577], ["Ga", 0.9985, 0.3321, 0.0562], ["N", 0.0, 0.5, 0.0706], ["N", 0.1667, 0.8333, 0.0706], ["N", 0.0, 0.0, 0.0706], ["N", 0.1667, 0.3333, 0.0706], ["N", 0.3333, 0.6667, 0.0706], ["N", 0.3333, 0.1667, 0.0706], ["N", 0.5, 0.5, 0.0706], ["N", 0.6667, 0.8333, 0.0706], ["N", 0.5, 0.0, 0.0706], ["N", 0.6667, 0.3333, 0.0706], ["N", 0.8333, 0.6667, 0.0706], ["N", 0.8333, 0.1667, 0.0706], ["Ga", 0.0, 0.5, 0.1133], ["Ga", 0.1667, 0.8333, 0.1133], ["Ga", 0.0, 0.0, 0.1133], ["Ga", 0.1667, 0.3333, 0.1133], ["Ga", 0.3333, 0.6667, 0.1133], ["Ga", 0.3333, 0.1667, 0.1133], ["Ga", 0.5, 0.5, 0.1133], ["Ga", 0.6667, 0.8333, 0.1133], ["Ga", 0.5, 0.0, 0.1133], ["Ga", 0.6667, 0.3333, 0.1133], ["Ga", 0.8333, 0.6667, 0.1133], ["Ga", 0.8333, 0.1667, 0.1133], ["N", 0.1667, 0.6667, 0.1273], ["N", 0.3333, 1.0, 0.1273], ["N", 0.1667, 0.1667, 0.1273], ["N", 0.3333, 0.5, 0.1273], ["N", 0.5, 0.8333, 0.1273], ["N", 0.5, 0.3333, 0.1273], ["N", 0.6667, 0.6667, 0.1273], ["N", 0.8333, 1.0, 0.1273], ["N", 0.6667, 0.1667, 0.1273], ["N", 0.8333, 0.5, 0.1273], ["N", 0.0, 0.8333, 0.1273], ["N", 1.0, 0.3333, 0.1273], ["Ga", 0.1667, 0.6667, 0.17], ["Ga", 0.3333, 1.0, 0.17], ["Ga", 0.1667, 0.1667, 0.17], ["Ga", 0.3333, 0.5, 0.17], ["Ga", 0.5, 0.8333, 0.17], ["Ga", 0.5, 0.3333, 0.17], ["Ga", 0.6667, 0.6667, 0.17], ["Ga", 0.8333, 1.0, 0.17], ["Ga", 0.6667, 0.1667, 0.17], ["Ga", 0.8333, 0.5, 0.17], ["Ga", 0.0, 0.8333, 0.17], ["Ga", 1.0, 0.3333, 0.17], ["N", 0.0, 0.5, 0.184], ["N", 0.1667, 0.8333, 0.184], ["N", 0.0, 0.0, 0.184], ["N", 0.1667, 0.3333, 0.184], ["N", 0.3333, 0.6667, 0.184], ["N", 0.3333, 0.1667, 0.184], ["N", 0.5, 0.5, 0.184], ["N", 0.6667, 0.8333, 0.184], ["N", 0.5, 0.0, 0.184], ["N", 0.6667, 0.3333, 0.184], ["N", 0.8333, 0.6667, 0.184], ["N", 0.8333, 0.1667, 0.184], ["Ga", 0.0, 0.5, 0.2267], ["Ga", 0.1667, 0.8333, 0.2267], ["Ga", 0.0, 0.0, 0.2267], ["Ga", 0.1667, 0.3333, 0.2267], ["Ga", 0.3333, 0.6667, 0.2267], ["Ga", 0.3333, 0.1667, 0.2267], ["Ga", 0.5, 0.5, 0.2267], ["Ga", 0.6667, 0.8333, 0.2267], ["Ga", 0.5, 0.0, 0.2267], ["Ga", 0.6667, 0.3333, 0.2267], ["Ga", 0.8333, 0.6667, 0.2267], ["Ga", 0.8333, 0.1667, 0.2267], ["N", 0.1667, 0.6667, 0.2406], ["N", 0.3333, 1.0, 0.2406], ["N", 0.1667, 0.1667, 0.2406], ["N", 0.3333, 0.5, 0.2406], ["N", 0.5, 0.8333, 0.2406], ["N", 0.5, 0.3333, 0.2406], ["N", 0.6667, 0.6667, 0.2406], ["N", 0.8333, 1.0, 0.2406], ["N", 0.6667, 0.1667, 0.2406], ["N", 0.8333, 0.5, 0.2406], ["N", 0.0, 0.8333, 0.2406], ["N", 1.0, 0.3333, 0.2406], ["H", 0.3333, 1.0, 0.2629], ["H", 0.1667, 0.1667, 0.2629], ["H", 0.3333, 0.5, 0.2629], ["H", 0.5, 0.8333, 0.2629], ["H", 0.6667, 0.6667, 0.2629], ["H", 0.6667, 0.1667, 0.2629], ["H", 0.8333, 0.5, 0.2629], ["H", 0.0, 0.8333, 0.2629], ["H", 1.0, 0.3333, 0.2629], ["O", 0.9556, 0.4167, 0.8738], ["N", 0.9688, 0.4273, 0.6549], ["O", 0.4604, 0.3665, 0.7634], ["O", 0.5397, 0.5751, 0.6517], ["Si", 0.041, 0.8219, 0.6643], ["O", 0.2426, 0.5093, 0.8668], ["N", 0.4485, 0.8871, 0.861], ["O", 0.4526, 0.0003, 0.7488], ["La", 0.3322, 0.7321, 0.8206], ["O", 0.4683, 0.9916, 0.6502], ["O", 0.1184, 0.2544, 0.9639], ["O", 0.4718, 0.6118, 0.9025], ["O", 0.6616, 0.8031, 0.9616], ["O", 0.7659, 0.15, 0.6536], ["Si", 0.422, 0.307, 0.9382], ["Si", 0.7968, 0.3223, 0.8568], ["Si", 0.6815, 0.9358, 0.7831], ["Si", 0.8064, 0.3139, 0.6675], ["Si", 0.0933, 0.9462, 0.7251], ["Si", 0.9964, 0.8438, 0.9478], ["Si", 0.4708, 0.0123, 0.7135], ["O", 0.3627, 0.9924, 0.8029], ["Si", 0.8357, 0.9518, 0.7317], ["O", 0.018, 0.9666, 0.655], ["Si", 0.3362, 0.8508, 0.6633], ["O", 0.3371, 0.8706, 0.6991], ["N", 0.3062, 0.6802, 0.9529], ["N", 0.1914, 0.9784, 0.7553], ["Si", 0.5064, 0.2925, 0.8762], ["O", 0.7462, 0.1052, 0.7789], ["Si", 0.582, 0.5527, 0.6877], ["O", 0.4928, 0.6635, 0.8458], ["N", 0.7736, 0.9211, 0.9091], ["Si", 0.0916, 0.3805, 0.6679], ["N", 0.8641, 0.6741, 0.9599], ["Si", 0.1803, 0.3941, 0.7914], ["O", 0.8926, 0.7532, 0.8128], ["O", 0.1446, 0.63, 0.9052], ["N", 0.4077, 0.1208, 0.8638], ["Si", 0.7868, 0.6106, 0.7965], ["O", 0.5066, 0.4531, 0.9569], ["N", 0.362, 0.7121, 0.6549], ["La", 0.2872, 0.3159, 0.7272], ["O", 0.9291, 0.5954, 0.7336], ["O", 0.5171, 0.2927, 0.912], ["Si", 0.7052, 0.9362, 0.9402], ["O", 0.7462, 0.6144, 0.7628], ["O", 0.3921, 0.2386, 0.8141], ["N", 0.6228, 0.5101, 0.8122], ["O", 0.4751, 0.3823, 0.6885], ["N", 0.3424, 0.939, 0.9151], ["N", 0.5011, 0.1727, 0.7049], ["Si", 0.6377, 0.5084, 0.8494], ["Si", 0.3068, 0.9982, 0.9478], ["N", 0.6736, 0.3755, 0.8598], ["Si", 0.1511, 0.5639, 0.9367], ["O", 0.6493, 0.8407, 0.6517], ["O", 0.423, 0.9576, 0.9646], ["O", 0.881, 0.5326, 0.797], ["La", 0.6738, 0.8967, 0.8557], ["Si", 0.1442, 0.2766, 0.9299], ["O", 0.7418, 0.6533, 0.8661], ["O", 0.8972, 0.696, 0.6515], ["N", 0.8431, 0.0081, 0.6963], ["N", 0.0493, 0.2297, 0.795], ["La", 0.1297, 0.5806, 0.7347], ["Si", 0.4548, 0.3917, 0.7979], ["O", 0.846, 0.318, 0.8238], ["O", 0.9603, 0.9547, 0.9633], ["Si", 0.4949, 0.2501, 0.6748], ["O", 0.7324, 0.3703, 0.9617], ["Si", 0.7508, 0.0922, 0.6896], ["N", 0.8017, 0.2599, 0.7019], ["La", 0.6802, 0.6474, 0.9188], ["La", 0.0192, 0.9919, 0.7962], ["O", 0.7371, 0.1796, 0.8755], ["Si", 0.9148, 0.203, 0.7717], ["Si", 0.412, 0.5471, 0.871], ["O", 0.8276, 0.502, 0.9145], ["O", 0.2158, 0.4347, 0.6446], ["Si", 0.3349, 0.0848, 0.8279], ["N", 0.3554, 0.1611, 0.9588], ["O", 0.5995, 0.9876, 0.7032], ["O", 0.5122, 0.6504, 0.6975], ["O", 0.1142, 0.4942, 0.8051], ["N", 0.7203, 0.5805, 0.7056], ["N", 0.992, 0.8674, 0.9113], ["N", 0.1837, 0.831, 0.6495], ["Si", 0.4006, 0.8432, 0.9377], ["O", 0.7732, 0.0894, 0.9578], ["O", 0.3333, 0.4351, 0.8059], ["Si", 0.0089, 0.0726, 0.6812], ["O", 0.6909, 0.8793, 0.7501], ["O", 0.7882, 0.9286, 0.8065], ["O", 0.5555, 0.9046, 0.9262], ["O", 0.2244, 0.4503, 0.7579], ["O", 0.026, 0.1517, 0.9101], ["O", 0.0301, 0.208, 0.6632], ["Si", 0.406, 0.9803, 0.8806], ["Si", 0.1196, 0.55, 0.8737], ["N", 0.9214, 0.3583, 0.7642], ["N", 0.1534, 0.8698, 0.9606], ["Si", 0.5086, 0.7102, 0.6645], ["O", 0.9385, 0.1014, 0.7486], ["O", 0.1229, 0.662, 0.8509], ["N", 0.4716, 0.4234, 0.8652], ["O", 0.3768, 0.1881, 0.6506], ["O", 0.2458, 0.7654, 0.7702], ["O", 0.9352, 0.9692, 0.8639], ["O", 0.0702, 0.8299, 0.6991], ["La", 0.8372, 0.2758, 0.9208], ["O", 0.1685, 0.9902, 0.8329], ["Si", 0.8347, 0.6725, 0.7318], ["Si", 0.9414, 0.9835, 0.8994], ["Si", 0.3077, 0.9339, 0.7684], ["O", 0.2969, 0.3097, 0.9196], ["O", 0.6645, 0.3271, 0.6559], ["Si", 0.9419, 0.4274, 0.7982], ["Si", 0.8595, 0.5242, 0.9487], ["La", 0.7129, 0.3545, 0.7382], ["N", 0.9152, 0.8543, 0.736], ["La", 0.9968, 0.7836, 0.862], ["N", 0.1267, 0.0945, 0.7067], ["N", 0.0052, 0.5111, 0.9577], ["O", 0.149, 0.4237, 0.7007], ["O", 0.1204, 0.4095, 0.9231], ["O", 0.5328, 0.8561, 0.7975]]}, "structure_after_r2scan": {"lattice_angstrom": [[9.567, 5.524, 0.0], [-9.567, 5.524, 0.0], [0.0, 0.0, 45.833]], "sites_fractional": [["Ga", 0.999, 0.494, 0.6148], ["Ga", 0.1722, 0.8336, 0.6092], ["Ga", 0.0055, 0.0012, 0.6122], ["Ga", 0.1749, 0.3433, 0.6102], ["Ga", 0.3311, 0.665, 0.6139], ["Ga", 0.3391, 0.1679, 0.6118], ["Ga", 0.508, 0.5113, 0.6112], ["Ga", 0.6669, 0.8367, 0.6121], ["Ga", 0.4993, 0.9999, 0.6113], ["Ga", 0.6659, 0.336, 0.6112], ["Ga", 0.8438, 0.6734, 0.6128], ["Ga", 0.8308, 0.1654, 0.6128], ["N", 0.1637, 0.6586, 0.5983], ["N", 0.3363, 0.0041, 0.5961], ["N", 0.1711, 0.1706, 0.5997], ["N", 0.3449, 0.5092, 0.5964], ["N", 0.5008, 0.8347, 0.5972], ["N", 0.504, 0.3413, 0.5985], ["N", 0.6776, 0.6742, 0.5984], ["N", 0.8378, 0.0027, 0.6], ["N", 0.667, 0.1696, 0.5984], ["N", 0.8353, 0.5011, 0.5995], ["N", 0.0059, 0.8388, 0.5969], ["N", 0.9978, 0.3283, 0.5979], ["Ga", 0.1665, 0.6643, 0.5558], ["Ga", 0.334, 0.0006, 0.5547], ["Ga", 0.1673, 0.1671, 0.556], ["Ga", 0.3356, 0.5025, 0.5549], ["Ga", 0.4994, 0.8329, 0.5556], ["Ga", 0.5006, 0.3348, 0.5555], ["Ga", 0.6686, 0.668, 0.5558], ["Ga", 0.8338, 0.0005, 0.5561], ["Ga", 0.6664, 0.1666, 0.5556], ["Ga", 0.8345, 0.5006, 0.5562], ["Ga", 0.0005, 0.8338, 0.555], ["Ga", 0.9992, 0.3329, 0.5557], ["N", 0.0, 0.5, 0.5415], ["N", 0.1667, 0.8333, 0.5415], ["N", 0.0, 0.0, 0.5415], ["N", 0.1667, 0.3333, 0.5415], ["N", 0.3333, 0.6667, 0.5415], ["N", 0.3333, 0.1667, 0.5415], ["N", 0.5, 0.5, 0.5415], ["N", 0.6667, 0.8333, 0.5415], ["N", 0.5, 0.0, 0.5415], ["N", 0.6667, 0.3333, 0.5415], ["N", 0.8333, 0.6667, 0.5415], ["N", 0.8333, 0.1667, 0.5415], ["Ga", 0.0, 0.5, 0.4988], ["Ga", 0.1667, 0.8333, 0.4988], ["Ga", 0.0, 0.0, 0.4988], ["Ga", 0.1667, 0.3333, 0.4988], ["Ga", 0.3333, 0.6667, 0.4988], ["Ga", 0.3333, 0.1667, 0.4988], ["Ga", 0.5, 0.5, 0.4988], ["Ga", 0.6667, 0.8333, 0.4988], ["Ga", 0.5, 0.0, 0.4988], ["Ga", 0.6667, 0.3333, 0.4988], ["Ga", 0.8333, 0.6667, 0.4988], ["Ga", 0.8333, 0.1667, 0.4988], ["N", 0.1667, 0.6667, 0.4849], ["N", 0.3333, 1.0, 0.4849], ["N", 0.1667, 0.1667, 0.4849], ["N", 0.3333, 0.5, 0.4849], ["N", 0.5, 0.8333, 0.4849], ["N", 0.5, 0.3333, 0.4849], ["N", 0.6667, 0.6667, 0.4849], ["N", 0.8333, 1.0, 0.4849], ["N", 0.6667, 0.1667, 0.4849], ["N", 0.8333, 0.5, 0.4849], ["N", 0.0, 0.8333, 0.4849], ["N", 1.0, 0.3333, 0.4849], ["Ga", 0.1667, 0.6667, 0.4422], ["Ga", 0.3333, 1.0, 0.4422], ["Ga", 0.1667, 0.1667, 0.4422], ["Ga", 0.3333, 0.5, 0.4422], ["Ga", 0.5, 0.8333, 0.4422], ["Ga", 0.5, 0.3333, 0.4422], ["Ga", 0.6667, 0.6667, 0.4422], ["Ga", 0.8333, 1.0, 0.4422], ["Ga", 0.6667, 0.1667, 0.4422], ["Ga", 0.8333, 0.5, 0.4422], ["Ga", 0.0, 0.8333, 0.4422], ["Ga", 1.0, 0.3333, 0.4422], ["N", 0.0, 0.5, 0.4282], ["N", 0.1667, 0.8333, 0.4282], ["N", 0.0, 0.0, 0.4282], ["N", 0.1667, 0.3333, 0.4282], ["N", 0.3333, 0.6667, 0.4282], ["N", 0.3333, 0.1667, 0.4282], ["N", 0.5, 0.5, 0.4282], ["N", 0.6667, 0.8333, 0.4282], ["N", 0.5, 0.0, 0.4282], ["N", 0.6667, 0.3333, 0.4282], ["N", 0.8333, 0.6667, 0.4282], ["N", 0.8333, 0.1667, 0.4282], ["Ga", 0.0, 0.5, 0.3855], ["Ga", 0.1667, 0.8333, 0.3855], ["Ga", 0.0, 0.0, 0.3855], ["Ga", 0.1667, 0.3333, 0.3855], ["Ga", 0.3333, 0.6667, 0.3855], ["Ga", 0.3333, 0.1667, 0.3855], ["Ga", 0.5, 0.5, 0.3855], ["Ga", 0.6667, 0.8333, 0.3855], ["Ga", 0.5, 0.0, 0.3855], ["Ga", 0.6667, 0.3333, 0.3855], ["Ga", 0.8333, 0.6667, 0.3855], ["Ga", 0.8333, 0.1667, 0.3855], ["N", 0.1667, 0.6667, 0.3715], ["N", 0.3333, 1.0, 0.3715], ["N", 0.1667, 0.1667, 0.3715], ["N", 0.3333, 0.5, 0.3715], ["N", 0.5, 0.8333, 0.3715], ["N", 0.5, 0.3333, 0.3715], ["N", 0.6667, 0.6667, 0.3715], ["N", 0.8333, 1.0, 0.3715], ["N", 0.6667, 0.1667, 0.3715], ["N", 0.8333, 0.5, 0.3715], ["N", 0.0, 0.8333, 0.3715], ["N", 1.0, 0.3333, 0.3715], ["H", 0.3333, 1.0, 0.3493], ["H", 0.1667, 0.1667, 0.3493], ["H", 0.3333, 0.5, 0.3493], ["H", 0.5, 0.8333, 0.3493], ["H", 0.6667, 0.6667, 0.3493], ["H", 0.6667, 0.1667, 0.3493], ["H", 0.8333, 0.5, 0.3493], ["H", 0.0, 0.8333, 0.3493], ["H", 1.0, 0.3333, 0.3493], ["Ga", 0.0006, 0.4993, 0.9996], ["Ga", 0.1602, 0.8333, 0.0008], ["Ga", 0.9978, 0.9972, 0.0015], ["Ga", 0.1597, 0.3236, 0.0009], ["Ga", 0.3288, 0.6679, 0.9958], ["Ga", 0.3329, 0.1646, 0.0007], ["Ga", 0.4985, 0.4919, 0.9979], ["Ga", 0.6656, 0.8262, 0.0014], ["Ga", 0.4911, 0.9951, 0.0035], ["Ga", 0.6721, 0.3361, 0.0003], ["Ga", 0.8351, 0.6681, 0.001], ["Ga", 0.8244, 0.1528, 0.9986], ["N", 0.1671, 0.667, 0.0135], ["N", 0.3281, 0.9984, 0.0162], ["N", 0.1666, 0.1626, 0.0152], ["N", 0.3309, 0.4985, 0.0105], ["N", 0.4964, 0.828, 0.0132], ["N", 0.5019, 0.3311, 0.0139], ["N", 0.6615, 0.6576, 0.0137], ["N", 0.8292, 0.9954, 0.015], ["N", 0.6631, 0.1629, 0.013], ["N", 0.8365, 0.5012, 0.0152], ["N", 0.9965, 0.8314, 0.0164], ["N", 0.9915, 0.3258, 0.0128], ["Ga", 0.1671, 0.667, 0.056], ["Ga", 0.3317, 0.9999, 0.0576], ["Ga", 0.1668, 0.1656, 0.0571], ["Ga", 0.3336, 0.5007, 0.0552], ["Ga", 0.4988, 0.8314, 0.0563], ["Ga", 0.5004, 0.3333, 0.0564], ["Ga", 0.6662, 0.6647, 0.0564], ["Ga", 0.8332, 1.0, 0.057], ["Ga", 0.667, 0.1669, 0.0564], ["Ga", 0.8344, 0.5009, 0.0569], ["Ga", 0.9998, 0.833, 0.0576], ["Ga", 0.9982, 0.3323, 0.056], ["N", 0.0, 0.5, 0.0706], ["N", 0.1667, 0.8333, 0.0706], ["N", 0.0, 0.0, 0.0706], ["N", 0.1667, 0.3333, 0.0706], ["N", 0.3333, 0.6667, 0.0706], ["N", 0.3333, 0.1667, 0.0706], ["N", 0.5, 0.5, 0.0706], ["N", 0.6667, 0.8333, 0.0706], ["N", 0.5, 0.0, 0.0706], ["N", 0.6667, 0.3333, 0.0706], ["N", 0.8333, 0.6667, 0.0706], ["N", 0.8333, 0.1667, 0.0706], ["Ga", 0.0, 0.5, 0.1133], ["Ga", 0.1667, 0.8333, 0.1133], ["Ga", 0.0, 0.0, 0.1133], ["Ga", 0.1667, 0.3333, 0.1133], ["Ga", 0.3333, 0.6667, 0.1133], ["Ga", 0.3333, 0.1667, 0.1133], ["Ga", 0.5, 0.5, 0.1133], ["Ga", 0.6667, 0.8333, 0.1133], ["Ga", 0.5, 0.0, 0.1133], ["Ga", 0.6667, 0.3333, 0.1133], ["Ga", 0.8333, 0.6667, 0.1133], ["Ga", 0.8333, 0.1667, 0.1133], ["N", 0.1667, 0.6667, 0.1273], ["N", 0.3333, 1.0, 0.1273], ["N", 0.1667, 0.1667, 0.1273], ["N", 0.3333, 0.5, 0.1273], ["N", 0.5, 0.8333, 0.1273], ["N", 0.5, 0.3333, 0.1273], ["N", 0.6667, 0.6667, 0.1273], ["N", 0.8333, 1.0, 0.1273], ["N", 0.6667, 0.1667, 0.1273], ["N", 0.8333, 0.5, 0.1273], ["N", 0.0, 0.8333, 0.1273], ["N", 1.0, 0.3333, 0.1273], ["Ga", 0.1667, 0.6667, 0.17], ["Ga", 0.3333, 1.0, 0.17], ["Ga", 0.1667, 0.1667, 0.17], ["Ga", 0.3333, 0.5, 0.17], ["Ga", 0.5, 0.8333, 0.17], ["Ga", 0.5, 0.3333, 0.17], ["Ga", 0.6667, 0.6667, 0.17], ["Ga", 0.8333, 1.0, 0.17], ["Ga", 0.6667, 0.1667, 0.17], ["Ga", 0.8333, 0.5, 0.17], ["Ga", 0.0, 0.8333, 0.17], ["Ga", 1.0, 0.3333, 0.17], ["N", 0.0, 0.5, 0.184], ["N", 0.1667, 0.8333, 0.184], ["N", 0.0, 0.0, 0.184], ["N", 0.1667, 0.3333, 0.184], ["N", 0.3333, 0.6667, 0.184], ["N", 0.3333, 0.1667, 0.184], ["N", 0.5, 0.5, 0.184], ["N", 0.6667, 0.8333, 0.184], ["N", 0.5, 0.0, 0.184], ["N", 0.6667, 0.3333, 0.184], ["N", 0.8333, 0.6667, 0.184], ["N", 0.8333, 0.1667, 0.184], ["Ga", 0.0, 0.5, 0.2267], ["Ga", 0.1667, 0.8333, 0.2267], ["Ga", 0.0, 0.0, 0.2267], ["Ga", 0.1667, 0.3333, 0.2267], ["Ga", 0.3333, 0.6667, 0.2267], ["Ga", 0.3333, 0.1667, 0.2267], ["Ga", 0.5, 0.5, 0.2267], ["Ga", 0.6667, 0.8333, 0.2267], ["Ga", 0.5, 0.0, 0.2267], ["Ga", 0.6667, 0.3333, 0.2267], ["Ga", 0.8333, 0.6667, 0.2267], ["Ga", 0.8333, 0.1667, 0.2267], ["N", 0.1667, 0.6667, 0.2406], ["N", 0.3333, 1.0, 0.2406], ["N", 0.1667, 0.1667, 0.2406], ["N", 0.3333, 0.5, 0.2406], ["N", 0.5, 0.8333, 0.2406], ["N", 0.5, 0.3333, 0.2406], ["N", 0.6667, 0.6667, 0.2406], ["N", 0.8333, 1.0, 0.2406], ["N", 0.6667, 0.1667, 0.2406], ["N", 0.8333, 0.5, 0.2406], ["N", 0.0, 0.8333, 0.2406], ["N", 1.0, 0.3333, 0.2406], ["H", 0.3333, 1.0, 0.2629], ["H", 0.1667, 0.1667, 0.2629], ["H", 0.3333, 0.5, 0.2629], ["H", 0.5, 0.8333, 0.2629], ["H", 0.6667, 0.6667, 0.2629], ["H", 0.6667, 0.1667, 0.2629], ["H", 0.8333, 0.5, 0.2629], ["H", 0.0, 0.8333, 0.2629], ["H", 1.0, 0.3333, 0.2629], ["O", 0.9512, 0.4199, 0.8739], ["N", 0.9637, 0.4286, 0.6548], ["O", 0.4529, 0.3693, 0.7634], ["O", 0.5351, 0.5759, 0.6517], ["Si", 0.0374, 0.8245, 0.6647], ["O", 0.2365, 0.5125, 0.8669], ["N", 0.4446, 0.889, 0.861], ["O", 0.4466, 0.0031, 0.749], ["La", 0.3261, 0.7361, 0.8202], ["O", 0.465, 0.9935, 0.6502], ["O", 0.1163, 0.2577, 0.9639], ["O", 0.4707, 0.6233, 0.9015], ["O", 0.6595, 0.8057, 0.9615], ["O", 0.762, 0.152, 0.6539], ["Si", 0.4198, 0.3087, 0.9382], ["Si", 0.7913, 0.3293, 0.8571], ["Si", 0.6749, 0.9406, 0.7826], ["Si", 0.8018, 0.3161, 0.6678], ["Si", 0.088, 0.9497, 0.7252], ["Si", 0.9936, 0.8454, 0.9474], ["Si", 0.4659, 0.0151, 0.7138], ["O", 0.3597, 0.9981, 0.8027], ["Si", 0.8303, 0.9543, 0.7318], ["O", 0.0145, 0.969, 0.655], ["Si", 0.333, 0.8531, 0.6636], ["O", 0.3334, 0.8739, 0.6992], ["N", 0.3043, 0.6829, 0.9528], ["N", 0.1863, 0.9841, 0.7555], ["Si", 0.5014, 0.2968, 0.876], ["O", 0.7379, 0.1094, 0.7779], ["Si", 0.5772, 0.5537, 0.6877], ["O", 0.4837, 0.6633, 0.8445], ["N", 0.7714, 0.9257, 0.9088], ["Si", 0.0868, 0.3827, 0.6681], ["N", 0.8617, 0.6758, 0.9596], ["Si", 0.1729, 0.3965, 0.7919], ["O", 0.8824, 0.7568, 0.8124], ["O", 0.1407, 0.6332, 0.9053], ["N", 0.4038, 0.1247, 0.8636], ["Si", 0.7781, 0.6129, 0.7961], ["O", 0.5039, 0.4545, 0.957], ["N", 0.3595, 0.7148, 0.655], ["La", 0.2795, 0.318, 0.7279], ["O", 0.9244, 0.599, 0.734], ["O", 0.5142, 0.2963, 0.9119], ["Si", 0.7036, 0.9387, 0.94], ["O", 0.738, 0.6148, 0.7624], ["O", 0.384, 0.2413, 0.8139], ["N", 0.6148, 0.5133, 0.812], ["O", 0.4686, 0.3838, 0.6885], ["N", 0.3417, 0.9433, 0.9151], ["N", 0.4955, 0.1751, 0.7052], ["Si", 0.6301, 0.5131, 0.8492], ["Si", 0.3044, 0.0001, 0.9477], ["N", 0.6681, 0.382, 0.8596], ["Si", 0.1491, 0.5672, 0.9365], ["O", 0.6468, 0.8416, 0.6518], ["O", 0.4199, 0.9585, 0.9647], ["O", 0.8735, 0.5362, 0.7975], ["La", 0.6669, 0.8914, 0.8554], ["Si", 0.1419, 0.2798, 0.9298], ["O", 0.7344, 0.6594, 0.8657], ["O", 0.8938, 0.6991, 0.6516], ["N", 0.8383, 0.0111, 0.6962], ["N", 0.0411, 0.2328, 0.7948], ["La", 0.1236, 0.5831, 0.7359], ["Si", 0.4474, 0.395, 0.7979], ["O", 0.8401, 0.3221, 0.8242], ["O", 0.9586, 0.9564, 0.9632], ["Si", 0.4897, 0.2525, 0.6751], ["O", 0.7303, 0.3727, 0.9616], ["Si", 0.7465, 0.0958, 0.6901], ["N", 0.797, 0.2634, 0.7022], ["La", 0.6756, 0.6475, 0.9183], ["La", 0.0135, 0.9966, 0.7966], ["O", 0.7306, 0.1877, 0.8764], ["Si", 0.9075, 0.2064, 0.7716], ["Si", 0.4059, 0.5514, 0.8705], ["O", 0.8251, 0.5048, 0.9141], ["O", 0.2111, 0.4388, 0.6446], ["Si", 0.3308, 0.0887, 0.8278], ["N", 0.3552, 0.1635, 0.959], ["O", 0.5953, 0.9909, 0.7038], ["O", 0.5093, 0.6528, 0.6976], ["O", 0.1073, 0.4976, 0.805], ["N", 0.716, 0.5805, 0.7052], ["N", 0.9893, 0.8711, 0.911], ["N", 0.1799, 0.8325, 0.6498], ["Si", 0.3986, 0.8458, 0.9373], ["O", 0.7731, 0.0915, 0.958], ["O", 0.325, 0.4366, 0.8063], ["Si", 0.004, 0.0752, 0.6813], ["O", 0.6853, 0.8817, 0.75], ["O", 0.7821, 0.9368, 0.8064], ["O", 0.5545, 0.9096, 0.9265], ["O", 0.2187, 0.4528, 0.7583], ["O", 0.023, 0.1554, 0.9101], ["O", 0.0272, 0.2105, 0.6628], ["Si", 0.4045, 0.9849, 0.8803], ["Si", 0.1143, 0.5538, 0.8737], ["N", 0.9142, 0.3624, 0.7643], ["N", 0.1508, 0.8719, 0.9606], ["Si", 0.5057, 0.7123, 0.6648], ["O", 0.9318, 0.1045, 0.7485], ["O", 0.1161, 0.6652, 0.8509], ["N", 0.4656, 0.4277, 0.8656], ["O", 0.3728, 0.1904, 0.6506], ["O", 0.2373, 0.7696, 0.7705], ["O", 0.9333, 0.9747, 0.8637], ["O", 0.0662, 0.8333, 0.6993], ["La", 0.8364, 0.2744, 0.9201], ["O", 0.1643, 0.9915, 0.8329], ["Si", 0.8287, 0.6743, 0.7316], ["Si", 0.9389, 0.9871, 0.8991], ["Si", 0.3018, 0.9386, 0.7686], ["O", 0.2944, 0.3115, 0.9199], ["O", 0.6599, 0.329, 0.6558], ["Si", 0.9344, 0.431, 0.7984], ["Si", 0.8573, 0.5258, 0.9482], ["La", 0.704, 0.357, 0.7392], ["N", 0.9094, 0.8564, 0.736], ["La", 0.9921, 0.7882, 0.8612], ["N", 0.121, 0.097, 0.7067], ["N", 0.0031, 0.5131, 0.9576], ["O", 0.1434, 0.4256, 0.7008], ["O", 0.1204, 0.4136, 0.9231], ["O", 0.5257, 0.8589, 0.7967]]}, "definitions": "The barrier for holes is the channel's valence edge less the insulator's, and that for electrons is the insulator's conduction edge less the channel's. By our own rule, the glass's valence edge passes over one filled level for every 20 anions, which in oxides usually puts it 0.2 to 0.7 eV under the highest, and with nitrogen can put it further. Its conduction edge passes over up to as many empty levels that are spread over fewer than ten atoms.", "run_times": ["r²SCAN and HSE06 on the channel's crystal (4 atoms): 11 s on 16 vCPUs (Intel Xeon).", "melt, quench and vibrations of the glass with PET-MAD, 6 runs (114 atoms): 2,198 to 2,307 s each on 4 vCPUs (AMD EPYC).", "r²SCAN relaxation of the glass in the DFT code, 6 runs (114 atoms): 199 to 964 s each on 16 vCPUs (AMD EPYC, Intel Xeon).", "levels of the glass in the DFT code, once with HSE06 and twice with dielectric-dependent PBE0, 6 runs (114 atoms): 216 to 518 s each on 16 vCPUs (AMD EPYC, Intel Xeon).", "melt and quench of the insulator on the channel with PET-MAD, 10 runs (295 atoms): 745 to 1,909 s each on 16 vCPUs (AMD EPYC, Intel Xeon).", "r²SCAN relaxation of the stack in the DFT code, 10 runs (385 atoms): 384 to 1,201 s each on 16 vCPUs (AMD EPYC, Intel Xeon)."]}